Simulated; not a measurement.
{"formula": "La5TeS4", "space_group": "Immm", "property": "relaxed structure and formation energy", "method": {"name": "r²SCAN+rVV10", "program": "dft"}, "notes": ["A learned potential took the relaxation's first steps, and DFT finished it. No distortion of lower symmetry was looked for, except any that an order of spins or orbitals brings, so the crystal may be unstable against one.", "The values with spin–orbit coupling rest on a further run, with no atom moved. All the others leave it out.", "The hull is built from a list of measured and predicted phases of these elements, in the same method. Most of those were relaxed by a learned potential and then loosely by DFT, which in a few left the potential's cell as it was.", "The states at the Fermi level are averaged over about 0.1 eV.", "A label such as La1 counts that element's sites, in the structure's order.", "The formation energy is relative to double hcp La, trigonal Te and orthorhombic S₈.", "Our list of phases has no other structure of this formula, so none was compared."], "values": {"formation_energy_eV_per_atom": -2.288, "energy_above_hull_meV_per_atom": 53, "cohesive_energy_eV_per_atom": 5.88, "band_gap_eV": 0.0, "states_at_fermi_level_per_eV_per_atom": 0.57, "unenhanced_sommerfeld_coefficient_mJ_per_K2_per_mol_of_atoms": 1.33, "density_g_per_cm3": 5.86, "volume_Å3_per_atom": 26.94, "magnetic_order": "none", "formation_energy_with_spin_orbit_eV_per_atom": -2.287, "band_gap_with_spin_orbit_eV": 0.0, "states_at_fermi_level_with_spin_orbit_per_eV_per_atom": 0.57, "dimensions_of_bonding": 3, "is_polar": false, "nearest_neighbours_Å": {"La–S": 2.89, "La–Te": 3.01}, "neighbours": {"La1": "4 S at 3.00 Å and 2 Te at 3.01 Å [LaS₄Te₂ octahedron]", "La2": "6 S (2 at 2.93, 2 at 2.97 and 2 at 3.02 Å) and 12 La at 4.03 to 4.26 Å [LaS₆ octahedron]", "La3": "4 S (2 at 2.89 and 2 at 3.02 Å), 2 Te at 3.17 Å and 7 La (1 at 4.03, 4 at 4.12 and 2 at 4.21 Å) [LaS₄Te₂ octahedron, angles 83 to 93°]", "Te": "6 La (2 at 3.01 and 4 at 3.17 Å)", "S1": "6 La (2 at 2.97, 2 at 3.00 and 2 at 3.02 Å)", "S2": "6 La (2 at 2.89, 2 at 2.93 and 2 at 3.02 Å)"}, "lowest_mixture_of_other_formulas": [{"formula": "LaS", "space_group": "Fm-3m", "share_of_atoms": 0.8, "formation_energy_eV_per_atom": -2.466, "structure_is_from": "the Materials Project"}, {"formula": "LaTe", "space_group": "Fm-3m", "share_of_atoms": 0.2, "formation_energy_eV_per_atom": -1.842, "structure_is_from": "the Materials Project"}], "energy_above_that_mixture_meV_per_atom": 53}, "structure": {"cell": {"a": 4.208, "b": 6.025, "c": 21.253}, "sites": [["La", "2a", 0, 0, 0], ["La", "4i", 0, 0, 0.1991], ["La", "4i", 0, 0, 0.3885], ["Te", "2d", 0.5, 0, 0.5], ["S", "4j", 0.5, 0, 0.1007], ["S", "4j", 0.5, 0, 0.295]], "relaxed_in": "r²SCAN+rVV10", "before_relaxation": {"source": "a calculated one from the Alexandria database", "space_group": "Immm", "cell": {"a": 4.211, "b": 6.054, "c": 21.309}, "sites": [["La", "2a", 0, 0, 0], ["La", "4i", 0, 0, 0.1989], ["La", "4i", 0, 0, 0.3882], ["Te", "2d", 0.5, 0, 0.5], ["S", "4j", 0.5, 0, 0.1006], ["S", "4j", 0.5, 0, 0.2948]]}}, "notes_on_the_results": {"notes": ["Through their 2 Te and 4 S, La1 and La3 each share edges with 12 La, and corners with 6 La (La–S/Te–La 171 to 180°). Through its 6 S, La2 shares edges with 12 La, and corners with 6 La (La–S–La 175 to 179°).", "No lower state came from starting with parallel or opposed spins."], "on_the_method": {"known_error": "On compounds with a large volume per atom in our tests, it missed measured formation enthalpies by 0.06 eV per atom and volumes by 1.7% on average. Its competing phases and elements may have used any of our builds. Put on one zero, their energies agreed within 0.13 meV per atom in nine of ten, but about one magnetic run in fifty ended in another state."}}, "run_times": {"relaxation_and_ground_state": ["The learned potential PET-MAD, first guess at the structure, which DFT may not use (10 atoms): 13 s on 4 vCPUs (AMD EPYC).", "r²SCAN+rVV10 single point, 2 runs (10 atoms): 11 s (120 k-points, light settings) and 14 s (36 k-points, spin-polarised) on 4 vCPUs (AMD EPYC).", "r²SCAN+rVV10 single point, 10 runs: from 8 s (10 atoms, 120 k-points, spin-polarised, light settings) to 13 s (20 atoms, 60 k-points, spin-polarised, light settings) on 16 vCPUs (AMD EPYC), summing to 99 s.", "r²SCAN+rVV10 relaxation, 2 runs (10 atoms): 14 s (200 k-points, 5 steps) and 14 s (336 k-points, 4 steps) on 16 vCPUs (AMD EPYC).", "r²SCAN+rVV10 single point with band energies (10 atoms, 160 k-points, bands at 142 k-points): 13 s on 16 vCPUs (AMD EPYC).", "r²SCAN+rVV10 single point with density of states (10 atoms, 100 k-points, 800-point k-mesh for the density of states): 14 s on 16 vCPUs (AMD EPYC).", "r²SCAN+rVV10+SOC single point with density of states (10 atoms, 100 k-points, 800-point k-mesh for the density of states): 37 s on 16 vCPUs (AMD EPYC).", "Together these used 53 vCPU-minutes."]}}